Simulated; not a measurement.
{"formula": "Rb2SrNpS4", "space_group": "P2/m", "property": "magnetic ground state among collinear orders", "method": {"name": "r²SCAN+rVV10", "program": "dft", "known_error": "On compounds of Ce, Yb and the actinides in our tests, it told rightly whether a magnet has a net moment or is an antiferromagnet in 29 of 41, and gave moments to 30 of 43 that have no magnetic order."}, "notes": ["The moments are spins alone, and a site's is that within a sphere whose radius is about 0.4 of its atom's shortest bond.", "A label such as S1 counts that element's sites, in the structure's order.", "The values with spin–orbit coupling rest on a further run, with no atom moved and the spins started along c. All the others leave it out. A small change in an actinide's spin doesn't show that the coupling matters little.", "A partly filled 5f shell has several states in r²SCAN, and a calculation can end in one that is up to 0.1 eV per atom above the lowest, with another gap and another ranking of the magnetic orders.", "The moments on neptunium are the spins alone, without the orbital moment, which opposes the spin and is usually as large or larger. The real moments on neptunium, and their order, may be quite different, or they may vanish.", "r²SCAN puts the filled 5f levels of neptunium too high and the empty ones too low, so the real gap may be much wider than r²SCAN's."], "caution": "Some of these results are doubtful; see the notes after them.", "structure": {"cell": {"a": 7.357, "b": 4.189, "c": 7.921, "beta": 107.44}, "sites": [["Rb", "1a", 0, 0, 0], ["Rb", "1e", 0.5, 0.5, 0], ["Sr", "1f", 0, 0.5, 0.5], ["Np", "1g", 0.5, 0, 0.5], ["S", "2m", 0.2615, 0, 0.6975], ["S", "2n", 0.2877, 0.5, 0.3062]], "relaxed_in": "r²SCAN+rVV10", "starting_structure": "a calculated one from the Alexandria database"}, "values": {"magnetic_order": "ferromagnetic", "kind_of_order_is_decided_in_this_method": false, "net_moment_μB_per_formula_unit": 3.0, "magnetisation_T": 0.15, "site_moments_μB": {"Np": 2.95, "S1": -0.05, "S2": -0.05}, "with_spin_orbit": {"sizes_of_spin_moments_μB": {"Np": 2.8}, "net_spin_moment_μB_per_formula_unit": 2.87}, "without_it_on_the_same_k_points": {"sizes_of_spin_moments_μB": {"Np": 2.95}, "net_spin_moment_μB_per_formula_unit": 3.0}, "list_of_orders": [{"order": "spins opposed in none of the Np–Np pairs at 4.19 Å, none at 7.36 Å and half at 7.92 Å", "energy_meV_per_magnetic_atom": -0.1}, {"order": "spins opposed in none of the Np–Np pairs at 4.19 Å, none at 7.36 Å and all at 7.92 Å", "energy_meV_per_magnetic_atom": -0.1}, {"order": "parallel spins", "energy_meV_per_magnetic_atom": 0}, {"order": "spins opposed in none of the Np–Np pairs at 4.19 Å, half at 7.36 Å and all at 7.92 Å", "energy_meV_per_magnetic_atom": 0.2}, {"order": "spins opposed in all of the Np–Np pairs at 4.19 Å, all at 7.36 Å and none at 7.92 Å", "energy_meV_per_magnetic_atom": 14.9}]}, "ground_state": {"method": "r²SCAN+rVV10", "program": "dft", "energy_above_hull_meV_per_atom": 14}, "notes_on_the_results": {"notes": ["By their coarse meshes of k-points, the list's energies can be several meV off.", "The magnetic order is undecided, since the lowest states are too close to rank with confidence. One of them has opposed spins and no net moment, and the values are for another.", "This is the lowest state found from 13 collinear starts. The list's distances and energies, per Np, are from rougher runs with fewer k-points, on the structure relaxed from parallel spins. With the full k-points, and relaxed only where that promised a gain, the best other state lies within 0.1 meV per Np of it. In the rougher runs, an opposed order at +0.3 meV per Np has a gap in r²SCAN+rVV10 that is 0.14 eV wider than parallel spins'. The list leaves out further states, from +0.3 up."]}}